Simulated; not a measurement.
{"formula": "PdTiO4", "space_group": "I4_1md", "property": "relaxed structure and formation energy", "method": {"name": "r²SCAN", "program": "dft", "known_error": "On oxides and halides in our tests, it missed measured formation enthalpies by 0.07 eV per atom and volumes by 1% on average. Its competing phases and elements may have used any of our builds. Put on one zero, their energies agreed within 0.13 meV per atom in nine of ten, but about one magnetic run in fifty ended in another state."}, "notes": ["A learned potential took the relaxation's first steps, and DFT finished it. No distortion of lower symmetry was looked for, except any that an order of spins or orbitals brings, so the crystal may be unstable against one.", "The hull is built from a list of measured and predicted phases of these elements, in the same method. Most of those were relaxed by a learned potential and then loosely by DFT, which in a few left the potential's cell as it was.", "In our tests the cohesive energies of 22 transition metals missed by 0.4 eV per atom on average, and a compound carries its elements' errors in proportion.", "A label such as O1 counts that element's sites, in the structure's order.", "The formation energy is relative to fcc Pd (ferromagnetic in r²SCAN, unlike the real metal; the moments lower that metal by about 10 meV per Pd atom), ω-Ti (lower in r²SCAN than its usual form) and O₂ molecules.", "Our list of phases has no other structure of this formula, so none was compared."], "caution": "Some of these results are doubtful; see the notes after them.", "values": {"formation_energy_eV_per_atom": -1.861, "energy_above_hull_meV_per_atom": 27, "cohesive_energy_eV_per_atom": 5.22, "band_gap_eV": 0.84, "gap_is_direct": false, "least_direct_gap_eV": 0.87, "density_g_per_cm3": 5.72, "volume_Å3_per_atom": 10.56, "magnetic_order": "none", "dimensions_of_bonding": 3, "is_polar": true, "nearest_neighbours_Å": {"Ti–O": 1.91, "Pd–O": 1.98}, "neighbours": {"Pd": "6 O (2 at 1.98, 2 at 1.99 and 2 at 2.01 Å) [PdO₆ octahedron, angles 77 to 102°]", "Ti": "6 O (2 at 1.91, 2 at 1.96 and 2 at 1.98 Å) [TiO₆ octahedron, angles 80 to 99°]", "O1": "2 Ti at 1.91 and 1.98 Å and 1 Pd at 1.99 Å", "O2": "1 Ti at 1.96 Å and 2 Pd at 1.98 and 2.01 Å"}, "shortest_distances_of_other_pairs_Å": {"Pd–Ti": 2.97, "Pd–Pd": 3.57, "Ti–Ti": 3.57}, "lowest_mixture_of_other_formulas": [{"formula": "PdO2", "space_group": "Pnnm", "share_of_atoms": 0.5, "formation_energy_eV_per_atom": -0.449, "structure_is_by_analogy": true}, {"formula": "TiO2", "space_group": "I4_1/amd", "share_of_atoms": 0.5, "formation_energy_eV_per_atom": -3.326, "structure_is_from": "the Materials Project"}], "energy_above_that_mixture_meV_per_atom": 27}, "structure": {"cell": {"a": 6.477, "c": 6.044}, "sites": [["Pd", "4a", 0, 0, 0], ["Ti", "4a", 0, 0, 0.4919], ["O", "8b", 0, 0.305, 0.5038], ["O", "8b", 0, 0.306, 0.99]], "relaxed_in": "r²SCAN", "before_relaxation": {"source": "a calculated one from the Alexandria database", "space_group": "I4_1md", "cell": {"a": 6.571, "c": 6.108}, "sites": [["Pd", "4a", 0, 0, 0], ["Ti", "4a", 0, 0, 0.4899], ["O", "8b", 0, 0.3046, 0.5061], ["O", "8b", 0, 0.3066, 0.9882]]}}, "notes_on_the_results": {"notes": ["Through its 6 O, Pd shares edges with 2 Ti, and corners with 4 Pd (Pd–O–Pd 127°) and 4 Ti. Through its 6 O, Ti shares edges with 2 Pd, and corners with 4 Pd and 4 Ti (Ti–O–Ti 133°).", "The TiO₂ in the mixture lies 14 meV per atom below its usual form, which is in space group P4_2/mnm (COD 9001681).", "No moments survive from a start with parallel spins.", "The band gap is indirect, from a point near k = (0, 0, 0.68) to a point near k = (0, 0, 0.83). At their nearest, the two edges' k-points lie 0.16 Å⁻¹ apart. The least direct gap lies at a point near k = (0, 0, 0.78). Here k is in the reciprocal axes of the conventional cell.", "In our tests on compounds of Rh, Ir, Pd, Pt or Au with oxygen or a halogen, so narrow a gap in r²SCAN was typically 45 to 65% narrower than HSE06's, which may itself be too wide."]}, "run_times": {"relaxation_and_ground_state": ["The learned potential PET-MAD, first guess at the structure, which DFT may not use (12 atoms): 16 s on 4 vCPUs (AMD EPYC).", "r²SCAN single point, 2 runs (12 atoms): 9 s (72 k-points, spin-polarised) and 9 s (7×7×7 k-mesh) on 4 vCPUs (AMD EPYC).", "r²SCAN relaxation (12 atoms, 72 k-points, 6 steps): 10 s on 4 vCPUs (AMD EPYC).", "r²SCAN single point with band energies, 2 runs (12 atoms, 192 k-points): 8 s (bands at 13 k-points) and 14 s (bands at 96 k-points) on 4 vCPUs (AMD EPYC).", "Together these used 4.4 vCPU-minutes."]}}